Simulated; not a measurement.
{"formula": "Ce5NdN6", "space_group": "C2/m", "property": "relaxed structure and formation energy", "method": {"name": "r²SCAN", "program": "our DFT code", "known_error": "On compounds of trivalent lanthanides with 4f in the core in our tests, it missed measured volumes by 1.5% and five formation enthalpies by 0.1 eV per atom on average. Its competing phases and elements may have used any of our builds. Put on one zero, their energies agreed within 0.13 meV per atom in nine of ten, but about one magnetic run in fifty ended in another state."}, "notes": ["A learned potential took the relaxation's first steps, and DFT finished it. No distortion of lower symmetry was looked for, except any that an order of spins or orbitals brings, so the crystal may be unstable against one.", "The hull is built from a list of measured and predicted phases of these elements, in the same method. Most of those were relaxed by a learned potential and then loosely by DFT, which in a few left the potential's cell as it was.", "The states at the Fermi level are averaged over about 0.1 eV.", "A label such as Ce1 counts that element's sites, in the structure's order.", "The formation energy is relative to fcc Ce, double hcp Nd and N₂ molecules.", "Our list of phases has no other structure of this formula, so none was compared.", "Nd is calculated as trivalent, with its 4f electrons held in the core, so their moment and levels are left out. Its PAW file is pslibrary's, regenerated with an added f projector that was set by agreement with VASP.", "Holding 4f in the core leaves false steps in formation energy from one lanthanide to the next. The energy above the hull mostly cancels these steps. r²SCAN leaves the 4f electron of trivalent Ce at the Fermi level, which can make an insulator a metal. A partly filled 4f shell has several states in r²SCAN, and a calculation can end in one that is up to 0.1 eV per atom above the lowest. A frozen 4f shell overstates the lanthanides' contraction.", "r²SCAN can give a metal moments that are too large, or that the real one lacks, and can choose the wrong order.", "The moment on Ce is the spin alone, without the orbital moment, which opposes the spin and is usually larger."], "caution": "Some of these results are doubtful; see the notes after them.", "values": {"formation_energy_eV_per_atom": -1.686, "energy_above_hull_meV_per_atom": 2, "band_gap_eV": 0.0, "states_at_fermi_level_per_eV_per_atom": 0.87, "unenhanced_sommerfeld_coefficient_mJ_per_K2_per_mol_of_atoms": 2.06, "density_g_per_cm3": 7.81, "volume_Å3_per_atom": 16.46, "magnetic_order_without_the_4f_moments_of_Nd": "ferromagnetic", "kind_of_order_is_decided_in_this_method": false, "net_moment_without_the_4f_moments_of_Nd_μB_per_formula_unit": 3.25, "dimensions_of_bonding": 3, "is_polar": false, "nearest_neighbours_Å": {"Ce–N": 2.5, "Nd–N": 2.59}, "neighbours": {"Ce1": "6 N (2 at 2.50 and 4 at 2.55 Å), 10 Ce at 3.60 Å and 2 Nd at 3.60 Å [CeN₆ octahedron]", "Ce2": "6 N (2 at 2.50 and 4 at 2.55 Å), 10 Ce at 3.60 Å and 2 Nd at 3.60 Å [CeN₆ octahedron]", "Ce3": "6 N at 2.54 Å, 9 Ce at 3.60 Å and 3 Nd at 3.60 Å [CeN₆ octahedron]", "Nd": "6 N at 2.59 Å and 12 Ce at 3.60 Å [NdN₆ octahedron]", "N1": "5 Ce (1 at 2.50, 2 at 2.54 and 2 at 2.55 Å) and 1 Nd at 2.59 Å", "N2": "5 Ce (1 at 2.50, 2 at 2.54 and 2 at 2.55 Å) and 1 Nd at 2.59 Å"}, "lowest_mixture_of_other_formulas": [{"formula": "CeN", "space_group": "Fm-3m", "share_of_atoms": 0.667, "formation_energy_eV_per_atom": -1.7, "structure_is_from": "the Materials Project"}, {"formula": "CeNdN2", "space_group": "R-3m", "share_of_atoms": 0.333, "formation_energy_eV_per_atom": -1.664, "structure_is_from": "the Materials Project"}], "energy_above_that_mixture_meV_per_atom": 2}, "structure": {"cell": {"a": 6.232, "b": 10.791, "c": 6.232, "beta": 109.48}, "sites": [["Ce", "2a", 0, 0, 0], ["Ce", "4g", 0, 0.3334, 0], ["Ce", "4h", 0, 0.1667, 0.5], ["Nd", "2d", 0, 0.5, 0.5], ["N", "4i", 0.2447, 0, 0.754], ["N", "8j", 0.2452, 0.17, 0.2459]], "relaxed_in": "r²SCAN", "before_relaxation": {"source": "a calculated one from the Alexandria database", "space_group": "C2/m", "cell": {"a": 6.201, "b": 10.74, "c": 6.202, "beta": 109.45}, "sites": [["Ce", "2a", 0, 0, 0], ["Ce", "4g", 0, 0.3334, 0], ["Ce", "4h", 0, 0.1667, 0.5], ["Nd", "2d", 0, 0.5, 0.5], ["N", "4i", 0.2414, 0, 0.7547], ["N", "8j", 0.2434, 0.1717, 0.245]]}}, "notes_on_the_results": {"notes": ["Through their 6 N, Ce1 and Ce2 each share edges with 10 Ce and 2 Nd, and corners with 4 Ce (Ce–N–Ce 178°) and 2 Nd. Through its 6 N, Ce3 shares edges with 9 Ce and 3 Nd, and corners with 6 Ce (Ce–N–Ce 178°). Through its 6 N, Nd shares edges with 12 Ce, and corners with 6 Ce.", "The relaxed crystal is itself among the listed phases, one from Alexandria.", "The magnetic order is undecided, since the lowest states are too close to rank with confidence."]}, "run_times": {"relaxation_and_ground_state": ["The learned potential PET-OMat, first guess at the structure, which DFT may not use (12 atoms): 6 s on 4 vCPUs (Intel Xeon).", "Our DFT code, r²SCAN single point, 2 runs (12 atoms): 17 s (192 k-points, light settings) and 22 s (60 k-points, spin-polarised) on 4 vCPUs (Intel Xeon).", "Our DFT code, r²SCAN single point, 31 runs (spin-polarised): from 8 s (12 atoms, 192 k-points, light settings) to 1.9 min (24 atoms, 96 k-points, light settings) on 16 vCPUs, summing to 19 min.", "Our DFT code, r²SCAN relaxation, 3 runs (spin-polarised): from 46 s (12 atoms, 6×6×6 k-mesh, 5 steps) to 2.0 min (24 atoms, 256 k-points, 4 steps) on 16 vCPUs (Intel Xeon), summing to 4.6 min.", "Our DFT code, r²SCAN single point with band energies (12 atoms, 8×8×8 k-mesh, bands at 306 k-points, spin-polarised): 71 s on 16 vCPUs (Intel Xeon).", "Together these used 6.6 vCPU-hours."]}}